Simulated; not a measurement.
{"formula": "BaCaAgAu", "space_group": "Amm2", "property": "optical response and colour of a metal", "method": {"name": "r²SCAN", "program": "dft", "known_error": "In our tests on 21 metals, its reflectance near 633 nm missed the measured one by 4 percentage points in the median, but by 19 to 28 in copper, TiN and AuAl₂, and in an earlier test by 38 in VN."}, "notes": ["The spectrum is that of independent particles, without local fields or spin–orbit coupling. The free electrons' damping isn't calculated, but taken as 0.1 eV. The transitions between bands are smeared by 0.1 eV, and their lifetimes, which would smooth peaks and dips, are left out.", "A reflectance is a flat surface's at normal incidence, and the colour is that of its mirror reflection in daylight. They and ε are means over polarisations. The film is free-standing and has that mean ε, and the sunlight is AM1.5G. The sphere is far smaller than the wavelength, and a value for a range is a mean over photon energy. The dip is the lowest clear local minimum from 390 to 750 nm, and its place is only rough.", "r²SCAN puts the filled d bands of Ag and Au too high, so any transitions from them begin too low, in a true metal by some tenths of an eV.", "The lowest plasmon is taken as the first energy at which ε₁ rises through zero with an ε₂ under 2, or under 5 if that zero is sharp. The strongest peak of energy loss can lie far higher."], "structure": {"cell": {"a": 4.725, "b": 4.348, "c": 11.887}, "sites": [["Ba", "2a", 0, 0, 0], ["Ca", "2b", 0.5, 0, 0.2781], ["Ag", "2b", 0.5, 0, 0.5824], ["Au", "2a", 0, 0, 0.7231]], "relaxed_in": "r²SCAN", "starting_structure": "a calculated one from the Alexandria database"}, "values": {"unscreened_plasma_energy_of_free_electrons_eV": 3.83, "least_unscreened_plasma_energy_over_polarisations_eV": 2.95, "polarisation_of_plasmon_and_onset": "along a", "lowest_plasmon_eV": 7.77, "interband_onset_eV": null, "reflectance_percent": {"450 nm": 50, "550 nm": 48, "633 nm": 56, "650 nm": 57}, "permittivity_at_633_nm": {"ε1": -5.3, "ε2": 9.0}, "dip_in_reflectance": {"wavelength_nm": 520, "reflectance_percent": 47}, "interband_ε2": {"0.5 eV": 39, "0.75 eV": 39, "1 eV": 24, "1.25 eV": 17, "1.5 eV": 13, "2 eV": 8.2, "3 eV": 4.6, "5 eV": 4.6}, "plasmonic_quality_−ε1/ε2_at_633_nm": 0.59, "colour_CIELAB": {"L*": 75, "a*": 5, "b*": -1, "C*": 5}, "sunlight_absorbed_by_an_opaque_piece_percent": 42, "daylight_through_a_10_nm_film_percent": 44, "width_of_hyperbolic_range_eV": 0.0, "absorption_of_a_small_sphere_in_water_um2_per_um3": {"400 to 700 nm": 37, "700 to 1350 nm": 8.7}, "mean_interband_ε2_from_800_to_2500_nm": 26}, "ground_state": {"method": "r²SCAN", "program": "dft", "energy_above_hull_meV_per_atom": 53, "magnetic_order": "none"}, "notes_on_the_results": {"notes": ["The free electrons' plasma energy is 3.83 eV (4.4 along a, 4.0 along b and 2.9 along c). The plasmon is given for light polarised along a, where the crystal conducts best. That polarisation's ε₁ first rises through zero at 3.76 eV, but with an ε₂ of 3.6 that is too damped to count as a plasmon. With such a loss a zero counts only if its width is under a fifth of its energy, and this one's width is more than that energy. The lowest zero that is sharp, or has little loss, is the plasmon at 7.77 eV. By axis, the lowest plasmons are: 7.77 eV (a zero at 3.76 eV is too damped) along a, none under 8 eV (a zero at 3.53 eV is too damped) along b and none under 8 eV (a zero at 0.47 eV is too damped) along c.", "Up to 8 eV, the mean ε₂ of the transitions between bands has local peaks of 42 at 0.6 eV and 4.6 at 4.9 eV. For light polarised along a, the ε₂ of the transitions between bands is already over 1 at 0.3 eV, the lowest energy that is looked at, so no onset is given. A clear window, in which it stays under 1 just above the plasmon, is looked for only where the plasmon lies under 5 eV.", "At 633 nm, depending on the polarisation, it reflects 59% along a, 55% along b and 54% along c, a contrast of 5 points.", "Between 0.5 and 5 eV, a small sphere of it in water absorbs with its most prominent peak at 3.16 eV, where its cross-section for each volume is 81 μm² per μm³ and ε is −2.7 + 3.2i for the polarisation that absorbs most. The sphere's plasmon needs ε₁ near −3.5 and a small ε₂.", "From 5.01 eV to 6.08 eV, ε₁ is negative for one polarisation and positive for another, and that is the widest of several such stretches. But to count as hyperbolic it has to be larger in size than ε₂ in both, and no such range is 0.05 eV wide. Within that stretch it comes nearest at 5.48 eV, where ε is −0.52 + 3.8i along a, 1.0 + 4.0i along b and −0.63 + 3.9i along c."]}, "run_times": {"this_property": ["r²SCAN single point with independent-particle optics (4 atoms, 480 k-points, 240-point k-mesh for the optics, 74 bands, k·p interpolation between the k-points): 2.0 min on 4 vCPUs (Intel Xeon)."]}}